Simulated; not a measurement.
{"formula": "CuPS3", "space_group": "R-3", "property": "magnetic ground state among collinear orders", "method": {"name": "r²SCAN+rVV10", "program": "dft", "known_error": "On metals with no moment on V to Ni or in an f shell in our tests, it told rightly whether a magnet has a net moment or is an antiferromagnet in 4 of 7, gave moments to 7 of 18 that have no magnetic order, and made weak magnets' moments several times too large. Its competing phases and elements may have used any of our builds. Put on one zero, their energies agreed within 0.13 meV per atom in nine of ten, but about one magnetic run in fifty ended in another state."}, "notes": ["The moments are spins alone, and a site's is that within a sphere whose radius is about 0.4 of its atom's shortest bond.", "r²SCAN+rVV10 can give a metal moments that are too large, or that the real one lacks, and can choose the wrong order."], "caution": "Some of these results are doubtful; see the notes after them.", "structure": {"cell": {"a": 5.851, "c": 19.111}, "sites": [["Cu", "6c", 0, 0, 0.1668], ["P", "6c", 0, 0, 0.4427], ["S", "18f", -0.0003, 0.337, 0.4186]], "relaxed_in": "r²SCAN+rVV10", "starting_structure": "a calculated one from the Open Quantum Materials Database"}, "values": {"magnetic_order": "ferromagnetic", "kind_of_order_is_decided_in_this_method": false, "net_moment_μB_per_formula_unit": 0.95, "magnetisation_T": 0.12, "site_moments_μB": {"Cu": 0.39, "S": 0.11}, "spin_polarisation_at_fermi_level_percent": -55, "list_of_orders": [{"order": "parallel spins", "energy_meV_per_magnetic_atom": 0}, {"order": "spins opposed in none of the Cu–Cu pairs at 3.38 Å and all at 6.37 Å", "energy_meV_per_magnetic_atom": 2.9}, {"order": "spins opposed in 2/3 of the Cu–Cu pairs at 3.38 Å and all at 6.37 Å", "energy_meV_per_magnetic_atom": 7.6}, {"order": "spins opposed in 2/3 of the Cu–Cu pairs at 3.38 Å and none at 6.37 Å", "energy_meV_per_magnetic_atom": 8.3}]}, "ground_state": {"method": "r²SCAN+rVV10", "program": "dft", "energy_above_hull_meV_per_atom": 59}, "notes_on_the_results": {"notes": ["By their coarse meshes of k-points, the list's energies can be several meV off.", "The polarisation is averaged over about 0.1 eV, and is negative since it favours the minority spin.", "The crystal lies 59 meV per atom above another structure of this formula, one from the Materials Project in space group P4_2/mnm.", "The magnetic order is undecided, since the lowest states are too close to rank with confidence. One of them has opposed spins and no net moment, and the values are for another.", "This is the lowest state found from 15 collinear starts. The list's distances and energies, per Cu, are from rougher runs with fewer k-points, on the structure relaxed from parallel spins. With the two compared states relaxed and with the full k-points, the best other state lies 2.6 meV per Cu higher. The list leaves out further states, from +8.7 up.", "It isn't a half-metal: the majority spin has a gap of 2.49 eV, but the Fermi level lies 0.07 eV below it."]}}